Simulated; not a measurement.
{"formula": "USnTe", "space_group": "P4/nmm", "property": "Mössbauer parameters", "of": {"nucleus": "119Sn"}, "method": {"name": "r²SCAN+rVV10", "program": "dft", "known_error": "In our tests its isomer shifts missed 27 measured ones by 0.12 mm/s on average, and its splittings were typically a quarter off, and too large for tin(II)."}, "notes": ["The parameters are for atoms at rest. Velocities are for the γ ray of 23.87 keV. The splitting has the sign of eQVzz, for the excited level's tabulated quadrupole moment Q of −132 mb (Stone, IAEA, INDC(NDS)-0833, 2021).", "The hyperfine field rests on the calculated magnetic order, leaves out its orbital and dipolar parts, and isn't given as a value. At Sb in Pd₂MnSb it was 15% too large (Phys. Rev. C 13, OSTI 7362589).", "The isomer shift is against CaSnO₃ or SnO₂, from the density at the nucleus by a straight line that is fitted to the measured shifts of 27 sites. How well it ranks similar crystals hasn't been tested.", "Spin–orbit coupling is left out, which can move the gradients at and beside U, Sn and Te. In our tests it moved some heavy elements' by next to nothing, and Bi's in Bi₂Se₃ by over half.", "The gradients are those of the magnetic state, whose order, uneven filling of the orbitals or slight distortion can give a site a gradient or an asymmetry that the structure's symmetry forbids.", "The remaining notes are on the crystal's structure and ground state.", "A partly filled 5f shell has several states in r²SCAN, and a calculation can end in one that is up to 0.1 eV per atom above the lowest, with another gap and another ranking of the magnetic orders. In our tests, r²SCAN's volumes for metals with moments on uranium ran from 4% too small to 7% too large.", "DFT can miss strong correlation in the 5f bands of uranium, so the real states at the Fermi level may be quite different.", "r²SCAN+rVV10 can give a metal moments that are too large, or that the real one lacks, and can choose the wrong order."], "caution": "The crystal's structure or ground state is in some doubt; see the notes after the results.", "structure": {"origin_choice": 2, "cell": {"a": 4.267, "c": 9.326}, "sites": [["U", "2c", 0.25, 0.25, 0.2755], ["Sn", "2a", 0.75, 0.25, 0], ["Te", "2c", 0.25, 0.25, 0.6284]], "relaxed_in": "r²SCAN+rVV10", "starting_structure": "a measured one from the Crystallography Open Database"}, "values": {"sites": {"Sn": {"isomer_shift_mm_per_s": 2.04, "quadrupole_splitting_mm_per_s": 2.52, "Vzz_1e21_V_per_m2": -30.4, "asymmetry": 0, "Vzz_axis": "along c", "contact_hyperfine_field_T": null}}}, "ground_state": {"method": "r²SCAN+rVV10", "program": "dft", "energy_above_hull_meV_per_atom": 0, "magnetic_order": "antiferromagnetic"}, "notes_on_the_results": {"notes": ["At Sn the calculation gives a contact hyperfine field of zero.", "By Löwdin's projections, Sn's valence shell holds 1.36 s and 2.66 p electrons, of which the p orbital along the axis of Vzz holds 1.13 electrons, and the two across it 0.77 each on average. These counts move charge from anions to cations, so they compare only between sites with like neighbours, and to about 0.03 electron. In our tests such counts followed large changes of a gradient, but not always those of about 10%. In a few test crystals an s electron was worth about +3.6 mm/s of shift, and a p electron −0.4.", "The remaining notes are on the crystal's structure and ground state.", "The ground state's moments on uranium are the spins alone, without the orbital moments that spin–orbit coupling brings. The real moments on uranium, and their order, may be quite different, and in many such metals they vanish."]}, "run_times": {"this_property": ["r²SCAN+rVV10 single point with electric field gradients, 2 runs (12 atoms, spin-polarised): 45 s (256 k-points) and 53 s (576 k-points) on 16 vCPUs (AMD EPYC).", "r²SCAN+rVV10 single point (12 atoms, 256 k-points, spin-polarised): 37 s on 16 vCPUs (AMD EPYC).", "Together these used 36 vCPU-minutes."]}}